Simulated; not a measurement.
{"formula": "Al2(B3O7)(OH)", "space_group": "Pnma", "property": "orbital make-up of the electronic states", "method": {"name": "r²SCAN, with Löwdin's projections of the states", "program": "our DFT code", "known_error": "In our tests on 61 crystals, our DFT code and VASP agreed within 0.05 eV on a centre and 1 point on a share nine times in ten, but another choice of orbitals often changes a share by 10 to 60% of itself, and typically moves a centre by 0.1 eV, or by 0.3 for an early metal's d and 0.7 for a metal's p."}, "notes": ["Our DFT code projects the states on free atoms' orbitals, made orthogonal by Löwdin's method, and our own script averages over energy, so counts and shares are approximate.", "A shell's centre is the mean energy of the middle 80% of its filled states, over all its element's atoms, and its marks are the means around their 10% and 90% points. Its count includes its share of the bonds, so a formally empty shell has one too.", "What a shell has below the lowest energy that is counted, as in the 2s bands of N, O and F, is left out, so its count can be short.", "Energies are from the valence-band top, and states are counted down to −12 eV. A shell may have gaps between its marks, so its centre is a mean and needn't be a level. Weight in a distant band can pull a mark far out, and the centre too.", "The shares of the highest filled and the lowest empty state are means over any states that are degenerate with them. Those within 0.3 eV can differ, since a flatter band nearby can outweigh that state.", "The remaining notes are on the crystal's structure and ground state.", "The gap in r²SCAN is typically 20 to 30% too narrow, by our tests."], "caution": "Some of these results are doubtful; see the notes after them.", "values": {"filled_shells": {"Al 3p": {"electrons_per_atom": 0.7, "centre_eV": -3.6, "lower_mark_eV": -6.7, "upper_mark_eV": -1.1}, "H 1s": {"electrons_per_atom": 0.3, "centre_eV": -5.68, "lower_mark_eV": -7.4, "upper_mark_eV": -3.4}, "B 2p": {"electrons_per_atom": 1.1, "centre_eV": -4.19, "lower_mark_eV": -6.8, "upper_mark_eV": -1.8}, "O 2p": {"electrons_per_atom": 5.0, "centre_eV": -2.59, "lower_mark_eV": -6.5, "upper_mark_eV": -0.3}}, "shares_within_0.3_eV_of_the_valence_band_top_percent": {"O 2p": 97, "B 2p": 1, "the rest": 2}, "shares_within_0.3_eV_of_the_conduction_band_bottom_percent": {"Al 3p": 6, "H 1s": 5, "B 2p": 3, "O 2p": 1, "the rest": 84}, "shares_of_the_highest_filled_state_percent": {"O 2p": 98, "the rest": 1}, "shares_of_the_lowest_empty_state_percent": {"H 1s": 6, "B 2p": 1, "the rest": 92}}, "structure": {"cell": {"a": 7.526, "b": 10.529, "c": 8.831}, "sites": [["Al", "8d", 0.0603, 0.1147, 0.067], ["H", "4c", 0.3255, 0.25, 0.3126], ["B", "4c", 0.2674, 0.25, 0.8356], ["B", "8d", 0.2442, 0.0187, 0.7964], ["O", "4c", 0.178, 0.25, 0.9699], ["O", "4c", 0.4252, 0.25, 0.3815], ["O", "8d", 0.1179, 0.007, 0.9104], ["O", "8d", 0.1858, 0.6386, 0.2659], ["O", "8d", 0.2055, 0.0824, 0.2168]], "relaxed_in": "r²SCAN", "starting_structure": "a measured one from the Crystallography Open Database"}, "ground_state": {"method": "r²SCAN", "program": "our DFT code", "energy_above_hull_meV_per_atom": 1, "magnetic_order": "none"}, "notes_on_the_results": {"notes": ["The rest of the states lies in shells that aren't named, such as most elements' outer s, or in no orbital, as between the atoms. At the conduction-band bottom it is so large that the named shells are a poor description."]}, "run_times": {"this_property": ["Our DFT code, r²SCAN single point with density of states (56 atoms, 36 k-points, 336-point k-mesh for the density of states): 98 s on 16 vCPUs (AMD EPYC)."]}}